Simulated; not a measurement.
{"formula": "Y3InO", "space_group": "P4/nmm", "property": "optical response and colour of a metal", "method": {"name": "r²SCAN", "program": "dft", "known_error": "In our tests on 21 metals, its reflectance near 633 nm missed the measured one by 4 percentage points in the median, but by 19 to 28 in copper, TiN and AuAl₂, and in an earlier test by 38 in VN."}, "notes": ["The spectrum is that of independent particles, without local fields or spin–orbit coupling. The free electrons' damping isn't calculated, but taken as 0.1 eV. The transitions between bands are smeared by 0.1 eV, and their lifetimes, which would smooth peaks and dips, are left out.", "A reflectance is a flat surface's at normal incidence, and the colour is that of its mirror reflection in daylight. They and ε are means over polarisations. The film is free-standing and has that mean ε, and the sunlight is AM1.5G. The sphere is far smaller than the wavelength, and a value for a range is a mean over photon energy.", "The lowest plasmon is taken as the first energy at which ε₁ rises through zero with an ε₂ under 2, or under 5 if that zero is sharp. The strongest peak of energy loss can lie far higher. Over 8 eV ε₁ often grazes zero, so the plasmon can be many eV wide, and another zero could have counted. Its energy hasn't been tested against measurement."], "values": {"unscreened_plasma_energy_of_free_electrons_eV": 1.88, "least_unscreened_plasma_energy_over_polarisations_eV": 1.72, "polarisation_of_plasmon_and_onset": "across c", "lowest_plasmon_eV": 8.64, "interband_onset_eV": null, "reflectance_percent": {"450 nm": 43, "550 nm": 51, "633 nm": 54, "650 nm": 55}, "permittivity_at_633_nm": {"ε1": -2.6, "ε2": 17}, "interband_ε2": {"0.5 eV": 33, "0.75 eV": 29, "1 eV": 27, "1.25 eV": 25, "1.5 eV": 27, "2 eV": 16, "3 eV": 8.6, "5 eV": 5.8}, "plasmonic_quality_−ε1/ε2_at_633_nm": 0.15, "colour_CIELAB": {"L*": 77, "a*": -2, "b*": 9, "C*": 9}, "sunlight_absorbed_by_an_opaque_piece_percent": 47, "daylight_through_a_10_nm_film_percent": 31, "width_of_hyperbolic_range_eV": 0.0, "absorption_of_a_small_sphere_in_water_um2_per_um3": {"400 to 700 nm": 23, "700 to 1350 nm": 5.1}, "mean_interband_ε2_from_800_to_2500_nm": 28}, "structure": {"origin_choice": 2, "cell": {"a": 4.579, "c": 11.16}, "sites": [["Y", "2a", 0.75, 0.25, 0], ["Y", "2b", 0.75, 0.25, 0.5], ["Y", "2c", 0.25, 0.25, 0.249], ["In", "2c", 0.25, 0.25, 0.7339], ["O", "2c", 0.25, 0.25, 0.0482]], "relaxed_in": "r²SCAN", "starting_structure": "a calculated one from the Alexandria database"}, "ground_state": {"method": "r²SCAN", "program": "dft", "energy_above_hull_meV_per_atom": 54, "magnetic_order": "none"}, "notes_on_the_results": {"notes": ["The free electrons' plasma energy is 1.88 eV (2.0 across c and 1.7 along c). The plasmon is given for light polarised across c, where the crystal conducts best. That polarisation's ε₁ first rises through zero at 0.34 eV, but with an ε₂ of 44 that is too damped to count as a plasmon. The lowest zero that is sharp, or has little loss, is the plasmon at 8.64 eV.", "Up to 8 eV, the mean ε₂ of the transitions between bands has a local peak of 5.1 at 6.2 eV. For light polarised across c, the ε₂ of the transitions between bands is already over 1 at 0.3 eV, the lowest energy that is looked at, so no onset is given. A clear window, in which it stays under 1 just above the plasmon, is looked for only where the plasmon lies under 5 eV.", "At 633 nm, depending on the polarisation, it reflects 51% across c and 60% along c, a contrast of 8 points by the unrounded values.", "The absorption of a small sphere of it in water has no strong, clear peak between 0.5 and 5 eV, but rises to 74 μm² per μm³ by 5 eV. The sphere's plasmon needs ε₁ near −3.5 and a small ε₂.", "From 2.83 eV to 3.11 eV, ε₁ is negative for one polarisation and positive for another, and that is the widest of several such stretches. But to count as hyperbolic it has to be larger in size than ε₂ in both, and no such range is 0.05 eV wide. Within that stretch it comes nearest at 2.87 eV, where ε is −0.78 + 8.9i across c and 0.54 + 6.7i along c.", "The remaining notes are on the crystal's structure and ground state.", "Another structure of this formula, one built by analogy with a form of Pr₃InO, in space group Pm-3m, lies 39 meV per atom below the crystal."]}, "run_times": {"this_property": ["r²SCAN single point with independent-particle optics (10 atoms, 256 k-points, 128-point k-mesh for the optics, 150 bands, k·p interpolation between the k-points): 89 s on 4 vCPUs (AMD EPYC)."]}}